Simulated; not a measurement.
{"formula": "C4H10Cl2GaN", "space_group": "P2_1/c", "property": "spin–orbit splittings at the band edges", "method": {"name": "r²SCAN with spin–orbit coupling", "program": "dft", "known_error": "In our tests on 11 semiconductors with no atom heavier than tellurium, r²SCAN's split-off energies were typically 5% under the measured ones (in Carrier and Wei, arXiv:cond-mat/0403409), while its gaps are usually too narrow, and its spin splittings have had only one test against measurement (Sakano et al., arXiv:1205.3005)."}, "notes": ["The bands, and so the gap, were made self-consistent with spin–orbit coupling, with no atom moved.", "The crystal has an inversion, which with time reversal keeps every level twofold, so no band's spins are split.", "The remaining notes are on the crystal's structure and ground state.", "In a crystal of molecules, the gap in r²SCAN+rVV10 was typically 35 to 45% narrower than by G₀W₀ in our tests."], "values": {"r²SCAN_gap_without_the_coupling_eV": 5.23, "r²SCAN_gap_with_the_coupling_eV": 5.22, "valence_top_at": "Γ", "conduction_bottom_at": "Γ", "valence_spin_splitting_meV": 0, "valence_spin_splitting_coefficient_α_eV_Å": 0, "conduction_spin_splitting_meV": 0, "conduction_spin_splitting_coefficient_α_eV_Å": 0}, "structure": {"cell": {"a": 6.391, "b": 11.619, "c": 11.663, "beta": 116.07}, "sites": [["N", "4e", 0.1912, 0.0193, 0.1124], ["H", "4e", 0.0262, 0.5274, 0.2269], ["H", "4e", 0.0381, 0.6171, 0.7491], ["H", "4e", 0.1926, 0.5502, 0.8983], ["H", "4e", 0.2442, 0.1902, 0.2775], ["H", "4e", 0.32, 0.0553, 0.0941], ["H", "4e", 0.3764, 0.0495, 0.7389], ["H", "4e", 0.4101, 0.0822, 0.6001], ["H", "4e", 0.4362, 0.6629, 0.7602], ["H", "4e", 0.4557, 0.1244, 0.4159], ["H", "4e", 0.5231, 0.155, 0.288], ["Ga", "4e", 0.0865, 0.6124, 0.4932], ["C", "4e", 0.1128, 0.5355, 0.7954], ["C", "4e", 0.2962, 0.0079, 0.2558], ["C", "4e", 0.3845, 0.1265, 0.3121], ["C", "4e", 0.4984, 0.5766, 0.7961], ["Cl", "4e", 0.017, 0.2309, 0.4473], ["Cl", "4e", 0.345, 0.6501, 0.425]], "relaxed_in": "r²SCAN+rVV10", "starting_structure": "a measured one from the Crystallography Open Database"}, "ground_state": {"method": "r²SCAN+rVV10", "program": "dft", "energy_above_hull_meV_per_atom": 52, "magnetic_order": "none"}, "notes_on_the_results": {"notes": ["Without the coupling, neither edge is a threefold level that lies clear of the other bands, so no split-off energy is given."]}, "run_times": {"this_property": ["r²SCAN single point, 2 runs (72 atoms): 21 s (12 k-points) and 38 s (60 k-points) on 16 vCPUs (Intel Xeon).", "r²SCAN single point with band energies, 2 runs (72 atoms, 12 k-points): 21 s (bands at 11 k-points) and 33 s (bands at 48 k-points) on 16 vCPUs (Intel Xeon).", "r²SCAN+SOC single point with band energies (72 atoms, 12 k-points, with a search for the band edges over many further k-points): 32 s on 16 vCPUs (Intel Xeon).", "Together these used 39 vCPU-minutes."]}}